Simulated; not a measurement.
{"formula": "Sc2MnGe2", "space_group": "P4/mbm", "property": "relaxed structure and formation energy", "method": {"name": "r²SCAN", "program": "dft", "known_error": "On magnetic metals in our tests, it missed measured formation enthalpies by 0.08 eV per atom and volumes by 2% on average. Its competing phases and elements may have used any of our builds. Put on one zero, their energies agreed within 0.13 meV per atom in nine of ten, but about one magnetic run in fifty ended in another state."}, "notes": ["A learned potential took the relaxation's first steps, and DFT finished it. No distortion of lower symmetry was looked for, except any that an order of spins or orbitals brings, so the crystal may be unstable against one.", "The hull is built from a list of measured and predicted phases of these elements, in the same method. Most of those were relaxed by a learned potential and then loosely by DFT, which in a few left the potential's cell as it was.", "In our tests the cohesive energies of 22 transition metals missed by 0.4 eV per atom on average, and a compound carries its elements' errors in proportion.", "The states at the Fermi level are averaged over about 0.1 eV.", "The formation energy is relative to hcp Sc (ferromagnetic in r²SCAN, unlike the real metal; the moments lower that metal by about 40 meV per Sc atom), antiferromagnetic δ-Mn (lower in r²SCAN than its usual form) and diamond Ge.", "Our list of phases has no other structure of this formula, so none was compared.", "r²SCAN can give a metal moments that are too large, or that the real one lacks, and can choose the wrong order."], "values": {"formation_energy_eV_per_atom": -0.745, "energy_above_hull_meV_per_atom": 25, "cohesive_energy_eV_per_atom": 4.55, "band_gap_eV": 0.0, "states_at_fermi_level_per_eV_per_atom": 0.41, "unenhanced_sommerfeld_coefficient_mJ_per_K2_per_mol_of_atoms": 0.97, "density_g_per_cm3": 5.3, "volume_Å3_per_atom": 18.16, "magnetic_order": "antiferromagnetic", "kind_of_order_is_decided_in_this_method": true, "net_moment_μB_per_formula_unit": 0.0, "dimensions_of_bonding": 3, "is_polar": false, "nearest_neighbours_Å": {"Ge–Ge": 2.55, "Mn–Ge": 2.61, "Sc–Ge": 2.73}, "neighbours": {"Sc": "6 Ge (2 at 2.73 and 4 at 2.89 Å), 4 Mn at 3.20 Å and 5 Sc (1 at 3.26 and 4 at 3.51 Å)", "Mn": "4 Ge at 2.61 Å and 8 Sc at 3.20 Å [cuboctahedron]", "Ge": "1 Ge at 2.55 Å, 2 Mn at 2.61 Å and 6 Sc (2 at 2.73 and 4 at 2.89 Å)"}, "lowest_mixture_of_other_formulas": [{"formula": "ScMnGe", "space_group": "Pnma", "share_of_atoms": 0.6, "formation_energy_eV_per_atom": -0.687, "structure_is_by_analogy": true}, {"formula": "ScGe", "space_group": "Cmcm", "share_of_atoms": 0.4, "formation_energy_eV_per_atom": -0.895, "structure_is_from": "the Materials Project"}], "energy_above_that_mixture_meV_per_atom": 25}, "structure": {"cell": {"a": 6.706, "c": 4.038}, "sites": [["Sc", "4g", 0.1718, 0.6718, 0], ["Mn", "2b", 0, 0, 0.5], ["Ge", "4h", 0.3654, 0.8654, 0.5]], "relaxed_in": "r²SCAN", "before_relaxation": {"source": "a calculated one from the Alexandria database", "space_group": "P4/mbm", "cell": {"a": 6.614, "c": 4.078}, "sites": [["Sc", "4g", 0.1697, 0.6697, 0], ["Mn", "2b", 0, 0, 0.5], ["Ge", "4h", 0.3601, 0.8601, 0.5]]}}, "run_times": {"relaxation_and_ground_state": ["The learned potential PET-OMat, first guess at the structure, which DFT may not use (10 atoms): 10 s on 4 vCPUs (AMD EPYC).", "r²SCAN single point, 4 runs (10 atoms, spin-polarised): from 7 s (48 k-points) to 34 s (192 k-points, light settings) on 4 vCPUs, summing to 81 s.", "r²SCAN single point, 8 runs (spin-polarised): from 8 s (20 atoms, 90 k-points, light settings) to 17 s (20 atoms, 96 k-points, light settings) on 16 vCPUs (AMD EPYC), summing to 90 s.", "r²SCAN relaxation, 3 runs (10 atoms, spin-polarised): from 14 s (216 k-points, 5 steps) to 16 s (504 k-points, 4 steps) on 16 vCPUs (AMD EPYC), summing to 44 s.", "r²SCAN single point with band energies (10 atoms, 504 k-points, bands at 176 k-points, spin-polarised): 20 s on 16 vCPUs (AMD EPYC).", "Together these used 47 vCPU-minutes."]}}